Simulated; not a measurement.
{"formula": "ScCu2Si", "space_group": "Cmcm", "property": "plasma frequency and Fermi velocity", "method": {"name": "r²SCAN", "program": "The DFT code and BoltzTraP2 26.3.1", "known_error": "In our tests on 28 metals, its plasma frequencies missed the measured ones by 13% in the median and were mostly too high, most of all in the magnets Fe and FeSn, at 1.7 and 2.6 times the measured."}, "notes": ["BoltzTraP2 interpolated the bands from 770 irreducible k-points. The sums over the Fermi surface are at 300 K, without spin–orbit coupling. The plasma frequency is Drude's, unscreened. All electrons are taken to have one mean free path λ, which isn't calculated. Correlations that make electrons heavier are left out."], "structure": {"cell": {"a": 3.861, "b": 9.459, "c": 6.344}, "sites": [["Sc", "4c", 0, 0.0746, 0.25], ["Cu", "8f", 0, 0.3666, 0.0551], ["Si", "4c", 0, 0.7874, 0.25]], "relaxed_in": "r²SCAN", "starting_structure": "a calculated one from the Alexandria database"}, "values": {"plasma_frequency_eV": 4.37, "rms_fermi_velocity_1e5_m_per_s": 5.22, "resistivity_times_mean_free_path_1e-16_ohm_m2": 14.2, "lowest_plasma_frequency_eV": 3.59, "highest_plasma_frequency_eV": 5.18, "resistivity_times_mean_free_path_along_best_axis_1e-16_ohm_m2": 10.7, "resistivity_times_mean_free_path_along_worst_axis_1e-16_ohm_m2": 17.8}, "ground_state": {"method": "r²SCAN", "program": "dft", "energy_above_hull_meV_per_atom": 55, "magnetic_order": "none"}, "notes_on_the_results": {"notes": ["The plasma frequency is 5.18 eV along a, 4.19 along c and 3.59 along b, with a root mean square of 4.37. On their own k-mesh, these sums have 0.39 states per eV and atom at the Fermi level.", "The resistivity times λ is 10.7 × 10⁻¹⁶ Ω m² along a, 16.3 along c and 17.8 along b, with a harmonic mean of 14.2."]}, "run_times": {"this_property": ["r²SCAN single point with band energies (8 atoms, 360 k-points, bands at 120 k-points): 17 s on 4 vCPUs (AMD EPYC).", "r²SCAN single point with band energies, 4 runs (8 atoms, 360 k-points): from 12 s (bands at 308 k-points) to 13 s (bands at 320 k-points) on 16 vCPUs (AMD EPYC), summing to 49 s.", "BoltzTraP2, band interpolation and Boltzmann transport, 3 runs (8 atoms, 4 bands): from 4 s (120 irreducible k-points) to 7 s (770 irreducible k-points) on 4 vCPUs (Intel Xeon), summing to 16 s.", "Together these used 15 vCPU-minutes."]}}